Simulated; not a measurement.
{"formula": "TeO3", "space_group": "R-3c", "property": "point defect", "of": {"defect": "interstitial Te"}, "method": {"name": "HSE06 supercell at one k-point, with the atoms held where r²SCAN left them after a search in PBEsol, and corrected for its size", "program": "VASP 6.6.1, with our DFT code for the band gap and the permittivities, and pydefect 0.10.1 for the correction", "known_error": "This sort of defect wasn't checked systematically, but donors' levels deeper than 0.1 eV were 0.3 eV from measured ones on average, and anion vacancies' 0.5 eV."}, "notes": ["Charges from +6 to +2 were calculated, in a supercell of 64 atoms whose images lie 9.9 Å apart. There, at one mean-value k-point, away from Γ, VASP relaxed 19 defect structures with PBEsol, and then, with r²SCAN, the best at each charge that the defect held. A relaxation stops, often at its first step in the second functional, once it is predicted to gain under 4 meV more in the first or 8 meV in the second, and that gain is counted. One that runs out of steps may have up to 50 meV left. The size correction (after Kumagai and Oba) uses a static permittivity of 11.6 to 14.7 by axis.", "Only the nearest neighbours are listed, so longer bonds may be left out.", "The remaining notes are on the crystal's structure and ground state.", "The gap in r²SCAN is typically 20 to 30% too narrow, by our tests."], "caution": "Some of these results are doubtful; see the notes after them.", "structure": {"cell": {"a": 4.945, "c": 13.079}, "sites": [["Te", "6b", 0, 0, 0], ["O", "18e", 0.3644, 0, 0.25]], "relaxed_in": "r²SCAN", "starting_structure": "a measured one from the Crystallography Open Database"}, "values": {"host_band_gap_eV": 2.93, "stable_charges": null, "transition_levels": [{"charges": "+6/+4", "above_valence_band_eV": 0.36, "below_conduction_band_eV": 2.57}, {"charges": "+4/+2", "above_valence_band_eV": 1.96, "below_conduction_band_eV": 0.97}, {"charges": "+2/+1", "above_valence_band_eV": null, "below_conduction_band_eV": null}, {"charges": "+1/0", "above_valence_band_eV": null, "below_conduction_band_eV": null}]}, "ground_state": {"method": "r²SCAN", "program": "our DFT code", "energy_above_hull_meV_per_atom": 0, "magnetic_order": "none"}, "notes_on_the_results": {"notes": ["VASP then ran HSE06 on five of the defect's structures and on the perfect cell, with the atoms held. Those are the states that were stable in r²SCAN or might become so, and the hybrid hasn't tested any other charge. The valence-band top is the perfect cell's highest level, moved by r²SCAN's step from its k-point to the true top, and the gap of 2.9 eV is HSE06's by our DFT code. These values leave out spin–orbit coupling, which hardly changes the ground state's gap.", "The study in r²SCAN has these doubts. The charge +3 misses being stable by 0.20 eV. But its electron is taken to move with the conduction-band bottom from r²SCAN to HSE06, which adds 0.14 eV, while those at +2 aren't, in much the same structure. So it may be stable, and its energy and levels aren't settled. Whether a charge more negative than +3 is stable isn't known, since that turns on an energy that this method can't give. The hybrid ran only on its structures, so a level beside a charge of +1 and 0 isn't settled here either.", "As the Fermi level rises through the gap, the defect's charge seems to go from +6 to +4, then +2, then +1, then 0. (+6/+4) lies 0.36 eV above the valence-band top and 2.57 eV below the conduction-band bottom. It takes more than one electron at once, but there the charge +5 lies 0.02 eV higher, so near that a negative U isn't shown. (+4/+2) lies 1.96 eV above the valence-band top and 0.97 eV below the conduction-band bottom. It takes more than one electron at once (negative U), and there the charge +3 lies 0.17 eV higher. (+2/+1) isn't settled: at a charge of +1, its electron might trap itself in so polar a crystal, and no distortion that would trap it was calculated. (+1/0) isn't settled: at a charge of +1, its electron might trap itself in so polar a crystal, and no distortion that would trap it was calculated. It isn't known whether the defect can turn negative.", "Counting from the valence-band top, the study from r²SCAN's energies, in the same gap, has (+6/+5) at 0.58 eV; (+5/+4) at 0.58 eV; (+4/+2) at 2.18 eV; (+2/+1) not settled; (+1/0) not settled. Not all of that study's levels are settled.", "At a charge of +4, it has 6 O at 2.09 to 2.29 Å. At a charge of +2, it has 6 O at 2.03 to 2.15 Å. At a charge of +6, it has 6 O at 1.91 to 1.97 Å.", "At a charge of +5, HSE06 leaves a force of 0.7 eV/Å, net of any in the perfect cell, on an atom of a localised state that misses being stable by 0.02 eV, so that state might gain up to some tenths of an eV by relaxing.", "At a charge of +6 the correction for the cell's size is 7.6 eV. It takes the charge as a point, and hasn't been tested here at so high a charge, so what rests on that state is less sure than usual.", "In the study in r²SCAN, the last hole at a charge of +6 is bound hardly more deeply, if at all, than one that traps itself in the perfect crystal, which gains 0.48 eV with its self-interaction avoided. So it may belong or pass to the host, and that charge may not be stable. HSE06 often makes so wide a gap too narrow, by a few tenths of an eV or, in the widest, by over 2 eV, so levels may lie further from one edge or both than is given, and one just inside the true gap may be missed."]}, "run_times": {"this_property": ["Our DFT code, r²SCAN single point (8 atoms, 100 k-points): 5 s on 4 vCPUs (AMD EPYC).", "Our DFT code, HSE06 single point with band energies (8 atoms, 100 k-points, bands at 2 k-points): 22 s on 16 vCPUs (AMD EPYC).", "Our DFT code, r²SCAN single point with band energies (8 atoms, 6×6×6 k-mesh, bands at 4 k-points): 5 s on 4 vCPUs (AMD EPYC).", "Our DFT code, r²SCAN DFPT Γ-point phonons, permittivity and Born charges with their ground state (8 atoms, 196 k-points, 196-point k-mesh for the density and further k-points of its own for the field's response): 22 s on 16 vCPUs (AMD EPYC).", "pydefect, finite-size charge corrections, 29 runs: 2 to 3 s each on 4 vCPUs (AMD EPYC), summing to 71 s.", "Its runs, timed or not, include those on the perfect crystal, and the semilocal search for the defect's structures."]}}